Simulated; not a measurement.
{"formula": "Dy2MgGe2", "space_group": "P4/mbm", "property": "surface energy and work function", "of": {"face": "(1 1 0)", "terminations": ["2 Mg, with Dy at 0.74 Å beneath it as cut", "Dy, with Ge at 0.57 Å beneath it as cut"]}, "method": {"name": "r²SCAN on a slab", "program": "our DFT code", "known_error": "In our r²SCAN tests, work functions were 0.2 eV too low on average and up to 0.7 (37 faces of 16 crystals), and five elements' mean surface energies within 21% of measurement; compounds' are untested."}, "notes": ["The surface stress is rough: in our test on one face of a metal, it went from 0.8 to 1.9 N/m with the mesh and the thickness.", "The cut breaks 18.5 Dy–Mg (3.40 Å), 9.2 Dy–Ge (2.94 Å) and 9.2 Mg–Ge (2.87 Å) bonds per nm², for the two new faces together.", "The slab's two sides differ, so its energy and stress are their means, and any pair of numbers is in the order of the terminations.", "The slab is bare and stoichiometric. A learned potential (PET-OMat) chose its cut and starting positions, from which r²SCAN relaxed it, with its middle held. A reconstruction may have been missed, and no other thickness was tried.", "The remaining notes are on the crystal's structure and ground state.", "Dy is calculated as trivalent, with its 4f electrons held in the core, so their moment and levels are left out. Its PAW file is pslibrary's, regenerated with an added f projector that was set by agreement with VASP."], "values": {"mean_surface_energy_J_per_m2": 1.49, "work_function_eV": [3.72, 2.75], "mean_tensile_surface_stress_averaged_over_directions_N_per_m": 0.9, "outer_atoms_move_out_from_slab_middle_A": [{"Mg": -0.02}, {"Dy": -0.21}]}, "structure": {"cell": {"a": 7.241, "c": 4.223}, "sites": [["Dy", "4g", 0.1779, 0.6779, 0], ["Mg", "2b", 0, 0, 0.5], ["Ge", "4h", 0.3774, 0.8774, 0.5]], "relaxed_in": "r²SCAN", "starting_structure": "a calculated one from the Materials Project", "slab": {"atoms": 30, "thickness_A": 15.4, "surface_cell": {"a": 4.22, "b": 10.24, "gamma": 90.0}}}, "ground_state": {"method": "r²SCAN", "program": "our DFT code", "energy_above_hull_meV_per_atom": 0, "magnetic_order_without_4f_moments": "none"}, "notes_on_the_results": {"notes": ["Another cut of this face gives 1.43 J/m²."]}, "run_times": {"this_property": ["The learned potential PET-OMat, first guess at the structure, which DFT may not use (10 atoms): 9 s on 4 vCPUs (Intel Xeon).", "The learned potential PET-OMat, screening and relaxations of candidate slabs, 4 runs (at most 112 atoms): from 34 s (1 face) to 2.7 min (12 faces) on 16 vCPUs (AMD EPYC), summing to 5.0 min.", "Our DFT code, r²SCAN relaxation in a fixed cell, 5 runs (cell with vacuum): from 33 s (20 atoms, 45 k-points, 5 steps) to 54 s (30 atoms, 36 k-points, 5 steps) on 16 vCPUs, summing to 3.8 min.", "Our DFT code, r²SCAN single point, 9 runs: from 10 s (10 atoms, 1,024 k-points) to 63 s (30 atoms, 78 k-points, cell with vacuum) on 16 vCPUs, summing to 5.9 min.", "Together these used 3.9 vCPU-hours.", "These runs were for 5 cuts of its faces together."]}}